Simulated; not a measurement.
{"material": "amorphous Hf₆₃Zn₃₇ oxide", "family": "optical oxide films and glasses", "design": {"base": "Hf", "second": "Zn", "second_percent": 37, "third": null, "third_percent": 0, "fourth": null, "fourth_percent": 0}, "nominal_atomic_percent": {"Hf": 23.95, "O": 61.98, "Zn": 14.07}, "method": "One cell of this glass, which learned potentials quenched from the melt and DFT then relaxed. One cell's values scatter about the glass's. Springs kept the hot anions from pairing. So fast a quench leaves more disorder than a real glass has, and the composition may really crystallise or unmix. VASP then calculated the cells in r²SCAN+rVV10 at one k-point, without spin. A cell counts as relaxed if no force is over 0.15 eV/Å. A learned potential proposes how the ions follow a strain or a field, and directions in which it slides are pinned. That can leave one cell's modulus a fifth too high. The moduli are Voigt's averages, an upper bound. Neighbours are counted within 1.32 times the cation's usual distance to its three nearest anions, and their means are over the cations. The mean bond length averages each kind of bond's median. The formation energy is from the elements' crystals and molecules, whose runs had their own cutoff and k-meshes, with no correction. The electrons' responses are plain r²SCAN's. The spectrum is of independent electrons on a finer mesh, with the empty bands raised by HSE06's shift. Tauc's line is fitted where α is 30,000 to 200,000 per cm, and no gap is given where it ends well below the cells' lowest transitions. The index is at 633 nm, from ε∞ in a finite field, with that spectrum's dispersion.", "check_against_measurements": {"summary": "Against measurements on dense films and bulk glasses of oxides and oxynitrides, this method's mean error, and its root-mean-square error in a change, were: density 1% low and 5% (45 cases); Young's modulus 18% low and 21% (29 cases); index 1% high and 3% (34 cases); dielectric constant κ 3% low and 37% (76 cases); Tauc gap 13% low and 23% (31 cases, and 1 with no value). Over amorphous materials of all sorts, they were 1% high and 2% for 50 bond lengths, and 1% high and 13% for 53 coordination numbers. No formation energy or thermal conductivity was compared.", "properties": {"density": {"bar": "met", "least_change_taken_as_resolved": "12%"}, "Young's modulus": {"bar": "missed, with an error in a change of 21% (23% among films), against a bar of 11% and 64% for predicting no change", "least_change_taken_as_resolved": "26%"}, "refractive index": {"bar": "missed, with an error in a change of 4.1% among films, against a bar of 3.5% and 19% for predicting no change", "least_change_taken_as_resolved": "7%"}, "dielectric constant κ": {"bar": "missed, with an error in a change of 37% (45% among films), against a bar of 15% and 90% for predicting no change", "least_change_taken_as_resolved": "57%"}, "Tauc gap": {"bar": "missed, with an error in a change of 23%, against a bar of 9% and 39% for predicting no change", "least_change_taken_as_resolved": "26%"}, "mean bond length": {"bar": "missed, with an error in a change of 2.7% among films, against a bar of 2% and 22% for predicting no change", "least_change_taken_as_resolved": "4%"}, "mean coordination number": {"bar": "missed, with an error in a change of 13% (15% among films), against a bar of 10% and 69% for predicting no change", "least_change_taken_as_resolved": "17%"}}}, "atoms_in_the_cell": {"Hf": 24, "O": 62, "Zn": 14}, "density_g_per_cm3": 8.524, "youngs_modulus_gpa": 127.616, "mean_coordination": 5.605, "mean_bond_length_angstrom": 2.073, "formation_energy_ev_per_atom": -3.109, "static_dielectric_constant": 21.883, "refractive_index": 2.067, "tauc_gap_ev": 5.04, "bulk_modulus_gpa": 117.898, "shear_modulus_gpa": 48.354, "electronic_dielectric_constant": 4.148, "hse06_gap_between_levels_at_gamma_ev": 4.827, "failures": [], "structure_from_the_learned_potential": {"cubic_cell_side_angstrom": 10.676, "positions_angstrom": {"Hf": [[2.659, 9.13, 5.696], [6.784, 3.876, 6.806], [4.653, 1.088, 6.371], [3.952, 2.583, 9.107], [3.809, 5.414, 10.629], [6.992, 6.971, 8.931], [2.124, 8.169, 10.281], [8.781, 2.677, 9.976], [10.21, 3.786, 5.403], [1.471, 5.939, 2.406], [0.701, 9.246, 2.552], [4.18, 7.55, 3.128], [9.762, 6.793, 0.192], [10.144, 0.37, 5.581], [1.108, 2.163, 7.876], [5.884, 2.489, 1.147], [7.021, 8.966, 6.258], [7.016, 5.54, 1.479], [10.197, 8.784, 7.821], [7.338, 1.345, 4.319], [1.871, 1.862, 3.82], [1.731, 5.893, 7.856], [3.521, 0.284, 0.797], [4.62, 6.487, 6.497]], "O": [[6.142, 0.007, 7.46], [3.253, 6.719, 9.17], [6.069, 5.458, 7.836], [8.867, 2.11, 5.393], [6.0, 2.584, 5.256], [7.374, 1.635, 2.392], [2.184, 1.485, 1.902], [3.221, 3.2, 4.352], [5.501, 4.153, 2.187], [4.553, 9.351, 2.041], [4.597, 8.081, 5.064], [1.776, 9.804, 0.888], [9.855, 2.129, 1.119], [0.194, 3.051, 3.57], [5.733, 5.277, 5.274], [7.548, 3.613, 0.528], [2.351, 4.595, 1.225], [2.625, 4.191, 9.218], [3.883, 9.295, 10.158], [3.25, 0.441, 4.776], [3.717, 10.077, 7.077], [10.605, 0.604, 7.736], [8.095, 4.778, 3.048], [0.049, 6.936, 7.107], [8.301, 7.162, 1.538], [10.399, 7.78, 3.566], [6.742, 8.779, 9.964], [9.585, 8.464, 9.74], [0.796, 7.535, 1.236], [2.356, 1.414, 9.84], [3.24, 6.989, 1.259], [8.656, 10.495, 4.163], [2.346, 8.654, 3.649], [8.185, 7.812, 7.54], [0.788, 1.983, 5.761], [0.625, 9.362, 5.98], [8.669, 10.111, 6.788], [5.912, 6.798, 2.634], [0.659, 4.129, 7.096], [9.432, 9.643, 1.668], [1.323, 8.847, 8.674], [5.393, 2.571, 7.694], [8.461, 4.715, 5.893], [0.065, 2.982, 9.527], [8.052, 2.858, 8.079], [4.97, 1.235, 10.337], [3.111, 5.932, 3.673], [10.47, 5.14, 1.346], [6.018, 10.589, 4.939], [0.636, 5.364, 4.475], [8.297, 5.792, 9.928], [3.017, 1.956, 7.322], [4.694, 1.3, 2.23], [2.645, 7.327, 6.571], [3.318, 4.984, 6.794], [5.68, 6.382, 10.634], [5.643, 7.973, 7.514], [4.948, 3.775, 10.389], [7.643, 7.829, 4.747], [0.498, 0.227, 3.719], [0.749, 6.225, 9.662], [8.204, 0.802, 9.947]], "Zn": [[7.765, 0.831, 8.041], [7.524, 5.901, 4.528], [9.535, 3.73, 2.319], [2.435, 4.758, 5.121], [0.009, 7.103, 5.257], [0.931, 1.723, 0.468], [4.921, 9.566, 8.584], [4.69, 10.566, 3.533], [4.92, 4.013, 3.977], [0.973, 4.394, 10.478], [8.349, 9.67, 10.659], [8.536, 8.367, 3.096], [9.222, 0.745, 2.292], [5.381, 8.313, 0.565]]}}, "structure_relaxed_by_dft": {"cubic_cell_side_angstrom": 10.645, "positions_angstrom": {"Hf": [[2.658, 9.078, 5.703], [6.751, 3.855, 6.75], [4.634, 1.115, 6.333], [3.918, 2.594, 9.059], [3.806, 5.365, 0.029], [6.971, 6.958, 8.911], [2.166, 8.158, 10.257], [8.76, 2.691, 9.925], [10.189, 3.759, 5.409], [1.444, 5.966, 2.484], [0.695, 9.215, 2.523], [4.179, 7.532, 3.146], [9.77, 6.791, 0.2], [10.11, 0.342, 5.524], [1.101, 2.085, 7.87], [5.856, 2.535, 1.123], [6.928, 8.929, 6.228], [7.036, 5.566, 1.396], [10.15, 8.771, 7.784], [7.312, 1.334, 4.29], [1.875, 1.857, 3.806], [1.7, 5.868, 7.871], [3.546, 0.284, 0.834], [4.602, 6.442, 6.518]], "O": [[6.129, 0.032, 7.423], [3.228, 6.672, 9.198], [6.082, 5.449, 7.797], [8.852, 2.079, 5.357], [5.999, 2.546, 5.244], [7.356, 1.687, 2.371], [2.213, 1.518, 1.881], [3.247, 3.15, 4.408], [5.387, 4.253, 2.056], [4.506, 9.349, 2.055], [4.616, 8.062, 5.094], [1.755, 9.834, 0.875], [9.844, 2.129, 1.088], [0.188, 3.036, 3.573], [5.698, 5.255, 5.246], [7.527, 3.609, 0.52], [2.33, 4.597, 1.307], [2.603, 4.172, 9.262], [3.895, 9.278, 10.163], [3.216, 0.411, 4.761], [3.715, 10.048, 7.061], [10.568, 0.499, 7.71], [8.008, 4.759, 3.0], [0.027, 6.902, 7.096], [8.289, 7.19, 1.534], [10.392, 7.677, 3.493], [6.711, 8.777, 9.94], [9.563, 8.443, 9.705], [0.83, 7.535, 1.208], [2.301, 1.399, 9.734], [3.247, 6.98, 1.305], [8.65, 10.45, 4.058], [2.326, 8.554, 3.643], [8.152, 7.819, 7.527], [0.784, 1.938, 5.756], [0.611, 9.281, 5.923], [8.612, 10.079, 6.684], [5.913, 6.86, 2.556], [0.689, 4.091, 7.079], [9.457, 9.632, 1.62], [1.326, 8.753, 8.636], [5.373, 2.581, 7.662], [8.44, 4.693, 5.842], [0.06, 2.966, 9.465], [8.051, 2.863, 8.018], [4.923, 1.265, 10.324], [3.182, 5.852, 3.711], [10.438, 5.164, 1.415], [6.021, 10.528, 4.922], [0.659, 5.347, 4.498], [8.242, 5.78, 9.982], [3.004, 1.95, 7.279], [4.72, 1.325, 2.251], [2.642, 7.276, 6.572], [3.324, 4.932, 6.863], [5.652, 6.38, 10.575], [5.603, 7.943, 7.537], [4.978, 3.779, 10.285], [7.634, 7.806, 4.743], [0.531, 0.217, 3.696], [0.696, 6.136, 9.641], [8.166, 0.824, 9.895]], "Zn": [[7.778, 0.842, 7.964], [7.504, 5.885, 4.495], [9.491, 3.713, 2.325], [2.416, 4.689, 5.2], [10.608, 7.098, 5.246], [0.913, 1.576, 0.444], [4.948, 9.576, 8.596], [4.679, 10.55, 3.542], [4.761, 4.203, 3.845], [0.971, 4.329, 10.522], [8.326, 9.664, 10.61], [8.512, 8.378, 3.096], [9.176, 0.761, 2.253], [5.413, 8.276, 0.631]]}}, "run_times": ["melt and quench on the learned potential PET-MAD-S 1.6 (with VASP's single points, to correct its pressure), 6 runs (100 atoms): 5,203 to 7,448 s each on 4 vCPUs (AMD EPYC, Intel Xeon).", "r²SCAN+rVV10 relaxation in VASP, 6 runs (100 atoms): 649 to 3,027 s each on 16 vCPUs (AMD EPYC, Intel Xeon).", "r²SCAN response to a field in VASP, 4 runs (100 atoms): 1,301 to 2,382 s each on 16 vCPUs (AMD EPYC, Intel Xeon).", "r²SCAN+rVV10 force constants in VASP, 4 runs (100 atoms): 1,797 to 2,165 s each on 16 vCPUs (AMD EPYC, Intel Xeon).", "r²SCAN+rVV10 elastic constants in VASP, 5 runs (100 atoms): 2,096 to 8,221 s each on 16 vCPUs (AMD EPYC, Intel Xeon).", "HSE06 levels in VASP, 4 runs (100 atoms): 241 to 353 s each on 16 vCPUs (AMD EPYC, Intel Xeon).", "r²SCAN optical spectrum in VASP, 4 runs (100 atoms): 701 to 917 s each on 16 vCPUs (AMD EPYC, Intel Xeon).", "r²SCAN+rVV10 elastic constants in VASP, with no result: 2,331 s on 16 vCPUs (Intel Xeon)."]}